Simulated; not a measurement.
{"formula": "PbCu2O2", "space_group": "C2/c", "property": "relaxed structure and ground state", "method": {"name": "r²SCAN+D3", "program": "dft", "in_general": "The crystal is relaxed with density functional theory in a plane-wave PAW code, using r²SCAN+D3, with spin. That is r²SCAN, a meta-GGA functional, with the D3(BJ) correction for dispersion forces. DFT starts from a learned potential's guess (PET-MAD or PET-OMat) where that lies near the starting structure, and from the starting structure too where the guess goes far. A few collinear magnetic orders are tried wherever a moment survives, and the relaxation keeps the starting symmetry unless such an order lowers it. All this is at 0 K, for perfectly ordered crystals, without zero-point energy, spin–orbit coupling or a Hubbard U. D3 adds an attraction between pairs of atoms, whose strength goes by their elements and their numbers of neighbours. It is used with Becke–Johnson damping and without its three-body term. D4 has one, but its pair terms differ too, since they depend on charges and have other fitted numbers. In the binding between layers, chains or molecules, that difference outweighed the triples in about half of 38 crystals that we compared. For some elements the pairs' strength can change abruptly with the number of neighbours, which put steps of up to 75 meV per atom in the energies of their measured crystals as we scaled the cells. Such steps turned up with Cr, Mn, Fe, Co, Ni, Ge, Mo, Tc, Ru, Pd, In, Sn, W, Re, Tl and Pb, though seldom with some of them.", "caveats": ["r²SCAN binds monovalent Cu in oxides too weakly against divalent Cu and the metal, by about 0.1 eV for each Cu atom in our test against measurement. So it makes Cu₂O unstable against CuO and Cu, though the real one is stable.", "Spin–orbit coupling, which is left out, may narrow or close this gap. In our tests on 186 insulators with lead, pooled over methods from PBE and r²SCAN to hybrids and G₀W₀, it took 0.3 eV off the gap in the median, and up to 1.4."]}, "notes": ["r²SCAN binds monovalent Cu in oxides too weakly against divalent Cu and the metal, by about 0.1 eV for each Cu atom in our test against measurement. So it makes Cu₂O unstable against CuO and Cu, though the real one is stable.", "The dispersion term of r²SCAN+D3 can change abruptly with an atom's number of neighbours. As we scaled measured crystals' cells, this put steps of up to 6 meV per atom in the energies of some with Pb. We didn't check this crystal or its elements' references for such a step. One could make its cell and energy wrong."], "structure": {"cell": {"a": 8.072, "b": 8.22, "c": 6.021, "beta": 132.92}, "sites": [["Pb", "4e", 0, 0.3818, 0.25], ["Cu", "4a", 0, 0, 0], ["Cu", "4c", 0.25, 0.25, 0], ["O", "8f", 0.173, 0.1822, 0.2108]], "relaxed_in": "r²SCAN+D3", "starting_structure": "a measured one from the Crystallography Open Database", "before_relaxation": {"space_group": "C2/c", "cell": {"a": 8.222, "b": 8.289, "c": 6.015, "beta": 132.62}, "sites": [["Pb", "4e", 0, 0.3725, 0.25], ["Cu", "4a", 0, 0, 0], ["Cu", "4c", 0.25, 0.25, 0], ["O", "8f", 0.1708, 0.1833, 0.2101]]}}, "values": {"volume_Å3_per_atom": 14.63, "density_g_per_cm3": 8.32, "formation_energy_eV_per_atom": -0.775, "band_gap_eV": 0.79, "least_direct_gap_eV": 0.96, "magnetic_order": "none"}, "measured": ["Measured at an unlisted temperature: a = 8.222 Å, b = 8.289 Å, c = 6.015 Å and β = 132.62° (Szillat and Teske, Zeitschrift für anorganische und allgemeine Chemie 620, 1307, 1994; COD 1535315). The relaxed volume is 3.0% smaller. In the measured cell, the relaxed fractional coordinates put every atom within 0.08 Å of its measured place."], "notes_on_the_results": {"notes": ["Relaxed PbCu₂O₂: space group C2/c, 10 atoms in the primitive cell, 14.63 Å³ per atom, 8.32 g/cm³", "Neighbours: Pb has 4 O (2 at 2.27 and 2 at 2.47 Å) [PbO₄, all to one side, with angles of 78, 84, 87 and 155°]. Cu1 has 2 O at 1.84 Å (180° apart) and 2 Cu at 2.88 Å. Cu2 has 2 O at 1.84 Å (180° apart) and 2 Cu at 2.88 Å. O has 2 Cu at 1.84 Å (103° apart) and 2 Pb at 2.27 and 2.47 Å. The shortest Pb–Cu distance is 3.35 Å and Pb–Pb 3.58 Å.", "Formation energy: −0.775 eV per atom, from fcc Pb (space group Fm-3m), fcc Cu (space group Fm-3m) and O₂ molecules.", "Magnetism: no moments survive from a start with parallel spins.", "Band gap (r²SCAN+D3): 0.79 eV, indirect, from the zone-boundary point k = (0.5, 0.5, −0.5) to the zone-boundary point k = (0, 1, 0). The least direct gap is 0.96 eV, at the zone-boundary point k = (0, 1, 0). Spin–orbit coupling, which is left out, may narrow or close this gap. In our tests on 186 insulators with lead, pooled over methods from PBE and r²SCAN to hybrids and G₀W₀, it took 0.3 eV off the gap in the median, and up to 1.4. Here k is in the reciprocal axes of the conventional cell."]}, "run_times": {"this_calculation": ["r²SCAN+D3 single point, 2 runs (10 atoms): 11 s (60 k-points, spin-polarised) and 14 s (252 k-points) on 4 vCPUs (Intel Xeon).", "r²SCAN+D3 relaxation (10 atoms, 60 k-points, 7 steps): 15 s on 4 vCPUs (Intel Xeon).", "r²SCAN+D3 single point with band energies (10 atoms, 150 k-points, bands at 258 k-points): 8 s on 16 vCPUs (AMD EPYC).", "r²SCAN+D3 single point with band energies, 2 runs (10 atoms, 150 k-points): 11 s (bands at 15 k-points) and 17 s (bands at 68 k-points) on 4 vCPUs (Intel Xeon).", "s-dftd3, D3 dispersion energies at several volumes (10 atoms): 1 s on 4 vCPUs (AMD EPYC).", "Together these used 6.7 vCPU-minutes."]}}